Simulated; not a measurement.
{"formula": "Rb2TbScTe4", "space_group": "P2/m", "property": "point defect", "of": {"defect": "Zr on Sc's site"}, "method": {"name": "HSE06 supercell at one k-point, with the atoms held where r²SCAN+rVV10 left them after a search in PBEsol, and corrected for its size", "program": "VASP 6.6.1, with our DFT code for the band gap and the permittivities, and pydefect 0.10.1 for the correction"}, "notes": ["Charges from +1 to −3 were calculated, in a supercell of 48 atoms whose images lie 9.8 Å apart. There, at one mean-value k-point, away from Γ, VASP relaxed 20 defect structures with PBEsol, and then, with r²SCAN+rVV10, the best at each charge that the defect held. A relaxation stops, often at its first step in the second functional, once it is predicted to gain under 4 meV more in the first or 8 meV in the second, and that gain is counted. One that runs out of steps may have up to 50 meV left. The size correction (after Kumagai and Oba) uses a static permittivity of 7.8 to 15.7 by axis.", "Where Zr has a partly filled d or f shell, its levels are less sure, since its structures and spins come from semilocal functionals, and a hybrid too can misplace such a shell.", "Only the nearest neighbours are listed, so longer bonds may be left out.", "The remaining notes are on the crystal's structure and ground state.", "Tb is calculated as trivalent, with its 4f electrons held in the core, so their moment and levels are left out. Its PAW file is pslibrary's, regenerated with an added f projector that was set by agreement with VASP.", "The gap in r²SCAN+rVV10 is typically 20 to 30% too narrow, by our tests."], "values": {"host_band_gap_eV": 1.72, "stable_charges": [1, 0], "transition_levels": [{"charges": "+1/0", "above_valence_band_eV": 1.14, "below_conduction_band_eV": 0.57}]}, "structure": {"cell": {"a": 7.626, "b": 4.399, "c": 8.792, "beta": 106.77}, "sites": [["Rb", "1a", 0, 0, 0], ["Rb", "1e", 0.5, 0.5, 0], ["Tb", "1f", 0, 0.5, 0.5], ["Sc", "1g", 0.5, 0, 0.5], ["Te", "2m", 0.2438, 0, 0.6996], ["Te", "2n", 0.2789, 0.5, 0.3059]], "relaxed_in": "r²SCAN+rVV10", "starting_structure": "a calculated one from the Alexandria database"}, "ground_state": {"method": "r²SCAN+rVV10", "program": "our DFT code", "energy_above_hull_meV_per_atom": 8, "magnetic_order_without_4f_moments": "none"}, "notes_on_the_results": {"notes": ["VASP then ran HSE06 on six of the defect's structures and on the perfect cell, with the atoms held. Those are the states that were stable in r²SCAN or might become so, with any other spin that lay lowest in PBEsol but that neither of the two could hold, and the hybrid hasn't tested any other charge. The valence-band top is the perfect cell's highest level, moved by r²SCAN's step from its k-point to the true top, and the gap of 1.7 eV is HSE06's by our DFT code. Spin–orbit coupling is left out, and may narrow that gap by up to a few tenths of an eV. The 4f electrons of Tb are held in the core, so any band edge, level or trapping that they would bring is left out.", "As the Fermi level rises through the gap, the defect's charge goes from +1 to 0. (+1/0) lies 1.14 eV above the valence-band top and 0.57 eV below the conduction-band bottom. No negative state was found to be stable in the gap (though the crossing (0/−1) lies only 0.12 eV inside the conduction band).", "Counting from the valence-band top, the study from r²SCAN+rVV10's energies, in the same gap, has (+1/0) at 1.12 eV; (0/−1) at 1.64 eV.", "At a charge of +1, it has 6 Te at 2.95 Å, where Sc had 6 Te at 2.99 Å. At a charge of 0, with one unpaired electron and 84% of the atoms' spin on one Zr, it has 6 Te at 2.97 to 3.00 Å, where Sc had 6 Te at 2.99 Å.", "In HSE06 some of the charge is in a band at a charge of −3, so that state is left out."], "on_the_method": {"known_error": "Twenty donors' levels were 0.13 eV from measured ones on average, but the eight deeper than 0.1 eV were 0.3 off and the worst 1.2."}}, "run_times": {"this_property": ["Our DFT code, r²SCAN single point, 2 runs (8 atoms): 7 s (36 k-points) and 17 s (140 k-points) on 4 vCPUs (Intel Xeon).", "Our DFT code, r²SCAN single point with band energies (8 atoms, 36 k-points, bands at 96 k-points): 14 s on 16 vCPUs (Intel Xeon).", "Our DFT code, r²SCAN single point with band energies, 2 runs (8 atoms): 12 s (36 k-points, bands at 21 k-points) and 13 s (72 k-points, bands at 4 k-points) on 4 vCPUs (Intel Xeon).", "Our DFT code, HSE06 single point with band energies (8 atoms, 48 k-points, bands at 1 k-point): 1.9 min on 16 vCPUs (Intel Xeon).", "Our DFT code, r²SCAN DFPT Γ-point phonons, permittivity and Born charges with their ground state (8 atoms, 80 k-points, 384-point k-mesh for the field's response in a reduced basis, 672-point k-mesh for the sum of the electric susceptibility): 9.0 min on 16 vCPUs (Intel Xeon).", "pydefect, finite-size charge corrections, 33 runs: 2 to 5 s each on 4 vCPUs (AMD EPYC), summing to 82 s.", "Its runs, timed or not, include those on the perfect crystal, and the semilocal search for the defect's structures."]}}